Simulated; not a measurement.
{"property": "capture of carriers at a defect's level", "host": "monoclinic HfO₂", "formula": "HfO2", "space_group": "P2_1/c", "defect": "a vacancy of Hf next to an interstitial Li", "symbol": "v_Hf–Li_i", "level": "(-2/-3)", "series": ["Capture at the levels of v_Hf–Li_i in monoclinic HfO₂", "Capture at the (-2/-3) level of v_Hf in monoclinic HfO₂, alone and with a neighbouring defect", "Capture at the (-2/-3) level of Li_i in monoclinic HfO₂, alone and with a neighbouring defect"], "method": "Every value is calculated by DFT, and not measured, in our plane-wave PAW DFT code. Each is under its method's name: the screened hybrid HSE06; DD-r²SCAN, which is r²SCAN with a share of 1/ε∞ = 0.22 of unscreened exact exchange; the middle-range hybrid HISS; or plain r²SCAN, whose gap is too narrow. The cell has 144 sites, on r²SCAN's lattice, with one mean-value k-point and smooth cutoffs centred on 510 eV (HSE06 and HISS) and 540 eV (DD-r²SCAN and r²SCAN). Each charge's start came from a search of many sites, shapes and spins in r²SCAN and HSE06, on an earlier build. HSE06 relaxed those starts. To find two states that a downhill path joins, one charge's structure is then given the other charge and relaxed. Each method relaxed both states at those spins, and followed each along the line through the minima, with closed shells kept unpolarised. Lower electronic states were searched for at both minima's structures, and not at the other points. The points take a looser SCF tolerance than the default, which moved a test's energy by under 0.2 meV. Where the carrier leaves its orbital on the defect, the difference of the two curves is extended as a straight line. Levels have Kumagai and Oba's correction (Phys. Rev. B 89, 195205), and count from that method's own band edges. The ions beyond the cell are added, as a second vibration that a point charge displaces, to the relaxation energies, Huang–Rhys factors, light, barriers and cross-sections. Cross-sections follow Alkauskas, Yan and Van de Walle (Phys. Rev. B 90, 075202), on each method's anharmonic curves. All take HSE06's electron–phonon coupling with the bands within 26 meV of the edge, uncorrected for the cell's charge, and a point charge's Sommerfeld factor at HSE06's harmonic mean mass. That analysis is by our own code. There is no spin–orbit coupling, dispersion term, vibrational entropy or narrowing of the gap by vibrations.", "lab_check": {"result": "This kind missed most of the marks that were set before it was compared with measurements. Only its levels passed. The figures are HSE06's, mostly for Si, Ge and GaN, and no gate oxide or silicon nitride was checked.", "levels": "Passed in HSE06 and DD-r²SCAN, and missed in the other two. 55 of 57 were found, and missed by 0.13 eV on average (10% of the gap), and by up to 0.67. DD-r²SCAN's missed by 0.13, HISS's by 0.18 and r²SCAN's by 0.28. Differences within a host missed by 0.14 eV, which is 90% of their mean size, though those over 0.2 eV had the right sign in 93% of pairs. The only three in oxides (Ga₂O₃ and ZnO) were all about 0.4 eV too shallow (34 to 71% of their depth). HSE06's gaps of GaN and AlN are 8% too narrow, and the other hybrids' 5 to 16% too wide. Oxides' gaps may be further off.", "relaxation_energies": "Missed. 20 were too large by 0.17 eV on average (53% of the measured mean), as an offset and not a factor, and the other hybrids' were larger still. In GaN about 0.07 eV of that comes from how the measured ones are defined. Changes within a host were good to 28%, and those over 0.1 eV had the right sign in 96% of pairs. Ten phonon energies were 37% too low, largely as they leave out the ions beyond the cell.", "light": "Missed. All 16 energies were too low, by 0.45 eV on average (17%; DD-r²SCAN's missed by 12% and HISS's by 11%) and by up to 1.3 in ZnO, though changes over 0.2 eV within a host all had the right sign. Ten widths in GaN were within 11% on average, but their order was unreliable.", "cross_sections": "Missed badly. 30 of 44 got a value. The 16 that release under three times their relaxation energy were off by a median factor of 10, and by up to 10⁵. The other 14 were off by a median factor of about 6,000, and by up to 10¹⁰ or more, nearly all too low, as were all 7 at attractive centres.", "barriers": "Missed. The cross-sections' own had a value for only 11, which missed by 0.02 eV on average, or as much as their size. Of the 16 classical barriers on the curves, 8 were under 0.1 eV, and the rest were 0.12 to 2.3 eV. So a high barrier or a small cross-section here doesn't show that the real capture is slow."}, "known_error": "A random sample, of 69 levels of 25 defects, was repeated in HSE06 in a cell about twice as large, at one k-point. In gaps over 2 eV the levels moved by 0.3% of the gap on average, the relaxation energies by 1.5% of their mean and the barriers by 5% of theirs. In narrower gaps those were 1.3%, 7% and 27%, the last mostly in a few cases. Cross-sections typically moved under twofold, but at worst by over 10⁵ (in Ge). By the later, fuller set of those repeats, about one in nine distances between the minima, and one in seven Huang–Rhys factors, moved by 10% or more. Searching 26 crossings in all coordinates changed their barriers by about 20% of their mean, and lowered 5 by over 0.1 eV. In a small cell, VASP's HSE06 repeated 172 sums of the two relaxation energies to 0.3% of their mean in the wider gaps, and to 0.5% in the narrower. In one more it ended in another electronic state, and was 55% higher. A barrier that rests on an extended curve is rough. Searching 61 defects again, with three times the random moves, found a lower state at 7 of their 183 stable charges (4%).", "definitions": "Q is the mass-weighted distance along the straight line from the higher charge's minimum (x = 0) to the lower's (x = 1). A charge's relaxation energy is its energy at the other's structure above its own minimum. Its phonon energy is from the cell's curvature along Q about that minimum, and its Huang–Rhys factor counts the phonons in its relaxation. A barrier on the curves is the least classical energy at which the two states meet, with the carrier at its band's edge. Tunnelling or a crossing off the line can make a real activation energy far lower, and a repulsive centre's field adds to it. Marcus's is (released − λ)²/4λ, for the mean relaxation energy λ, where the two are within twofold. A capture is inverted if it releases more than the final charge's relaxation energy. Light's energies are vertical ones, between the level and that band's edge. They're given where they lie in the gap and both charges keep the carrier on the defect, and don't show that it glows. A width is at half height, for a Gaussian. It takes one vibration along the line for all those in the cell, and so is narrower than they would give wherever soft and stiff ones both take part. A cross-section is for direct capture by many phonons alone, into one final structure, and is the coefficient over √(3kT/m), with the density-of-states mass. It leaves out capture through excited or hydrogen-like states, other vibrations, Auger capture and light, so a real one can be far larger. The carrier is taken to be in its band, though many oxides trap holes by themselves. A host's atom between the sites, with an empty site beside it, has sometimes just swung aside by about 1 Å, with its bonds whole. A small v is a vacancy.", "notes_with_values_in_HSE06_unless_they_name_another_method": ["In this host HSE06 traps a hole with no defect, about 0.11 eV from its band's edge. So a defect binds one only by as much as its level is deeper than that.", "Some of these results are doubtful; see the notes after them."], "band_gap_eV": {"HSE06": 5.72, "DD-r²SCAN": 6.58, "HISS": 6.58, "r²SCAN": 4.59}, "level_above_valence_band_eV": {"HSE06": 1.4, "DD-r²SCAN": 1.92, "HISS": 2.02, "r²SCAN": 0.68}, "distance_between_the_minima_u½Å": {"HSE06": 3.05, "DD-r²SCAN": 3.11, "HISS": 3.13, "r²SCAN": 2.69}, "longest_move_of_an_atom_Å": {"HSE06": 0.27, "DD-r²SCAN": 0.28, "HISS": 0.31, "r²SCAN": 0.2}, "part_of_each_relaxation_energy_from_ions_beyond_the_cell_eV": 0.28, "states": [{"charge": -2, "net_spin_μB": 1, "structure_in_HSE06": "One Li lies on a 7-fold site of Hf, with 6 O at 1.92 to 2.48 Å.", "relaxation_is_a_rough_one_from_an_extended_curve_in": "HSE06, DD-r²SCAN and r²SCAN", "relaxation_energy_eV": {"HSE06": 1.21, "DD-r²SCAN": 1.42, "HISS": 1.56, "r²SCAN": 0.76}, "phonon_energy_meV": {"HSE06": 31, "DD-r²SCAN": 32, "HISS": 33, "r²SCAN": 26}, "Huang_Rhys_factor": {"HSE06": 34.0, "DD-r²SCAN": 39.0, "HISS": 42.0, "r²SCAN": 21.0}}, {"charge": -3, "net_spin_μB": 0, "structure_in_HSE06": "One Li lies on a 7-fold site of Hf, with 5 O at 1.92 to 2.48 Å.", "relaxation_energy_eV": {"HSE06": 1.5, "DD-r²SCAN": 1.57, "HISS": 1.64, "r²SCAN": 1.21}, "phonon_energy_meV": {"HSE06": 35, "DD-r²SCAN": 36, "HISS": 37, "r²SCAN": 35}, "Huang_Rhys_factor": {"HSE06": 38.0, "DD-r²SCAN": 39.0, "HISS": 40.0, "r²SCAN": 30.0}}], "electron_capture": {"reaction": "v_Hf–Li_i(-2) + e⁻ → v_Hf–Li_i(-3)", "centre": "repulsive", "energy_released_eV": {"HSE06": 4.32, "DD-r²SCAN": 4.66, "HISS": 4.56, "r²SCAN": 3.9}, "Marcus's_barrier_eV": {"HSE06": 1.62, "DD-r²SCAN": 1.68, "HISS": 1.37, "r²SCAN": 2.16}, "emitted_light_eV": {"HSE06": 2.82, "DD-r²SCAN": 3.1, "HISS": 2.92, "r²SCAN": 2.69}, "its_width_at_0_K_eV": {"HSE06": 0.58, "DD-r²SCAN": 0.59, "HISS": 0.6, "r²SCAN": 0.57}, "absorbed_light_that_frees_the_carrier_eV": {"HISS": 6.12}, "doubts_on_the_cross_section": "The coupling along the line is very weak, as it is where symmetry forbids it, so other vibrations, or a band just past the edge, may carry the capture.", "direct_multiphonon_cross_section_at_300_K_cm²": {"HSE06": "under 1e-24", "DD-r²SCAN": "under 1e-24", "HISS": "under 1e-24", "r²SCAN": "under 1e-24"}, "in_HSE06": {"coupling_eV_per_u½Å": 0.0021, "coupling_taken_at": "v_Hf–Li_i(-2)", "Sommerfeld_factor_at_300_K": 0.00016}}, "hole_capture": {"reaction": "v_Hf–Li_i(-3) + h⁺ → v_Hf–Li_i(-2)", "centre": "attractive", "energy_released_eV": {"HSE06": 1.4, "DD-r²SCAN": 1.92, "HISS": 2.02, "r²SCAN": 0.68}, "barrier_rests_on_an_extended_curve_in": "HSE06, DD-r²SCAN, HISS and r²SCAN", "barrier_on_the_curves_eV": {"HSE06": 0.01, "DD-r²SCAN": 0.05, "HISS": 0.05, "r²SCAN": 0.0}, "Marcus's_barrier_eV": {"HSE06": 0.0, "DD-r²SCAN": 0.03, "HISS": 0.03, "r²SCAN": 0.02}, "emitted_light_eV": {"HISS": 0.46}, "absorbed_light_that_frees_the_carrier_eV": {"HSE06": 2.89, "DD-r²SCAN": 3.49, "HISS": 3.66, "r²SCAN": 1.9}, "doubts_on_the_cross_section": "A value over 1.4e-14 cm² passes what s-wave scattering allows at 300 K, so it only shows that the capture is very fast.", "direct_multiphonon_cross_section_at_300_K_cm²": {"HSE06": 3.1e-12, "DD-r²SCAN": 9.6e-13, "HISS": 1.2e-12, "r²SCAN": 3.2e-12}, "its_range_among_the_hybrids_in_decades": 0.5, "in_HSE06": {"coupling_eV_per_u½Å": 0.049, "coupling_taken_at": "v_Hf–Li_i(-2)", "Sommerfeld_factor_at_300_K": 45.0, "coefficient_at_300_K_cm³_per_s": 2.1e-05, "cross_section_cm²": {"150 K": 6.3e-12, "450 K": 2e-12}, "its_activation_energy_near_300_K_eV": -0.03}}, "agreement_between_methods": {"the_level_lies": {"in the gap's lower half": "HSE06, DD-r²SCAN, HISS and r²SCAN"}, "the_lower_barrier_on_the_curves_is": {"the hole's": "HSE06, DD-r²SCAN, HISS and r²SCAN"}, "the_electron's_capture_is": {"inverted": "HSE06, DD-r²SCAN, HISS and r²SCAN"}, "the_hole's_capture_is": {"inverted": "HSE06, DD-r²SCAN and HISS", "not inverted": "r²SCAN"}, "range_of_λ_among_the_hybrids_as_percent_of_its_mean": 17}, "atoms_in_HSE06": {"orbital_that_takes_the_carrier": "By Löwdin's projections at x = 0.5 and one k-point, which can make like atoms differ, it has 68% on O3 (mostly p), and 3% on the half of the atoms that is furthest from the defect.", "bonds_and_near_distances_that_change_most_Å_from_-2_to_-3": ["O4–Li1 2.191 → 2.482", "Hf2–O3 2.144 → 1.956", "Hf1–O3 2.211 → 2.026", "O3–Li1 2.174 → 1.993", "O5–Li1 2.251 → 2.380", "Hf2–O11 2.200 → 2.324"], "columns": "atom | place at x = 0, in Å from the defect's middle | move to x = 1, in Å | moments at x = 0 and 1, in μB | Bader charges likewise", "nearest_atoms": ["Li1 | 0.00 0.00 0.00 | 0.14 -0.21 -0.10 | 0.01 0.00 | 0.91 0.91", "O1 | 1.70 0.87 0.14 | 0.00 0.02 0.01 | 0.02 0.00 | -1.34 -1.35", "O2 | 0.65 -0.92 1.83 | -0.01 0.02 0.03 | 0.01 0.00 | -1.33 -1.34", "O3 | 1.09 -1.68 -0.85 | -0.03 -0.12 -0.03 | 0.83 0.00 | -0.81 -1.34", "O8 | 1.17 1.73 2.75 | 0.00 0.01 0.00 | 0.00 0.00 | -1.37 -1.37", "Hf1 | 0.27 -2.38 -2.78 | 0.05 0.04 0.09 | 0.01 0.00 | 2.76 2.75", "O9 | 1.50 -0.88 -3.43 | 0.02 0.01 -0.06 | 0.04 0.00 | -1.35 -1.37", "Hf2 | 2.86 -2.85 -0.58 | -0.14 0.06 -0.02 | 0.01 0.00 | 2.75 2.73", "O10 | 1.59 -4.25 0.15 | 0.04 -0.12 -0.02 | 0.03 0.00 | -1.35 -1.37", "O11 | 3.93 -3.87 1.05 | -0.01 0.00 0.02 | 0.00 0.00 | -1.41 -1.42"]}, "curves_in_HSE06": {"columns": "x | Q in u½Å | the cell's energy in eV above its own minimum, of v_Hf–Li_i(-2) | of v_Hf–Li_i(-3). Brackets mark a point that the curve leaves out, as one charge's electrons are changing their state there or before it, and a dash one that wasn't obtained.", "points": ["-1.56 | -4.75 | 2.614 | 6.898", "-1.15 | -3.51 | 1.405 | 4.995", "-0.75 | -2.30 | 0.601 | 3.436", "-0.37 | -1.12 | 0.142 | 2.171", "0.00 | 0.00 | 0.000 | 1.213", "0.25 | 0.76 | 0.065 | 0.705", "0.75 | 2.29 | 0.542 | 0.084", "1.00 | 3.05 | (0.798) | 0.000", "1.33 | 4.04 | (1.019) | 0.156", "1.63 | 4.98 | (1.478) | 0.620", "1.93 | 5.89 | – | 1.422", "2.23 | 6.81 | – | 2.624"]}, "host_crystal": {"primitive_cell_Å": ["5.1136 0.0000 -0.0068", "0.0000 5.1816 0.0000", "-0.8647 0.0000 5.2237"], "supercell_matrix": [[-1, 2, -1], [1, 2, 1], [2, -1, -1]], "nearest_image_Å": 12.4, "means_over_directions_in_r²SCAN": {"optical_permittivity": 4.55, "static_permittivity": 17.6, "mean_longitudinal_optical_phonon_meV": 83}, "masses_of_one_band_and_valley_in_HSE06": {"electron": {"density_of_states": 1.6, "harmonic_mean": 1.3}, "hole": {"density_of_states": 3.1, "harmonic_mean": 2.7}}}, "notes_on_the_results": {"notes_with_values_in_HSE06_unless_they_name_another_method": ["v_Hf–Li_i(-2) is never the lowest charge (a negative U), by at least 0.33 eV: -1 and -3 are equal at 1.73 eV from the valence band's edge."]}, "run_times": ["HSE06 relaxation and search for lower electronic states in our DFT code, 3 runs (144 atoms): 32 to 47 s each on one H100.", "HSE06 in our DFT code: both charges' relaxations, the points of both curves, and the searches for lower electronic states (144 atoms): 235 s on one H100.", "HSE06 relaxation of the perfect supercell, and band edges in the primitive cell, in our DFT code (144 atoms): 19 s on one H200.", "HSE06 electron–phonon couplings with the band edges in our DFT code (144 atoms): 168 s on one H100.", "DD-r²SCAN in our DFT code: both charges' relaxations, the points of both curves, and the searches for lower electronic states (144 atoms): 292 s on one H100.", "DD-r²SCAN relaxation of the perfect supercell, and band edges in the primitive cell, in our DFT code (144 atoms): 17 s on one H200.", "HISS in our DFT code: both charges' relaxations, the points of both curves, and the searches for lower electronic states (144 atoms): 332 s on one H100.", "HISS relaxation of the perfect supercell, and band edges in the primitive cell, in our DFT code (144 atoms): 49 s on one H200.", "r²SCAN in our DFT code: both charges' relaxations, the points of both curves, and the searches for lower electronic states (144 atoms): 1,138 s on 32 vCPUs (Intel Xeon 6975P-C).", "r²SCAN relaxation of the perfect supercell, and band edges in the primitive cell, in our DFT code (144 atoms): 20 s on 32 vCPUs (AMD EPYC)."]}